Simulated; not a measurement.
{"formula": "Ba4CaTa3O12", "space_group": "Im-3m", "property": "optical response and colour of a metal", "method": {"name": "r²SCAN", "program": "dft", "known_error": "In our tests on 21 metals, its reflectance near 633 nm missed the measured one by 4 percentage points in the median, but by 19 to 28 in copper, TiN and AuAl₂, and in an earlier test by 38 in VN."}, "notes": ["The spectrum is that of independent particles, without local fields or spin–orbit coupling. The free electrons' damping isn't calculated, but taken as 0.1 eV. The transitions between bands are smeared by 0.1 eV, and their lifetimes, which would smooth peaks and dips, are left out.", "A reflectance is a flat surface's at normal incidence, and the colour is that of its mirror reflection in daylight. They and ε are means over polarisations. The film is free-standing and has that mean ε, and the sunlight is AM1.5G. The sphere is far smaller than the wavelength, and a value for a range is a mean over photon energy.", "The lowest plasmon is taken as the first energy at which ε₁ rises through zero with an ε₂ under 2, or under 5 if that zero is sharp. The strongest peak of energy loss can lie far higher."], "caution": "The crystal's structure or ground state is in some doubt; see the notes after the results.", "structure": {"cell": {"a": 8.318}, "sites": [["Ba", "8c", 0.25, 0.25, 0.25], ["Ca", "2a", 0, 0, 0], ["Ta", "6b", 0, 0.5, 0.5], ["O", "12d", 0.25, 0, 0.5], ["O", "12e", 0.2684, 0, 0]], "relaxed_in": "r²SCAN", "starting_structure": "a calculated one from the Alexandria database"}, "values": {"unscreened_plasma_energy_of_free_electrons_eV": 2.16, "lowest_plasmon_eV": 1.04, "interband_onset_eV": null, "width_of_clear_window_above_plasmon_eV": 3.38, "reflectance_percent": {"450 nm": 12, "550 nm": 9, "633 nm": 7, "650 nm": 8}, "permittivity_at_633_nm": {"ε1": 2.9, "ε2": 0.63}, "interband_ε2": {"0.5 eV": 0.6, "0.75 eV": 0.0, "1 eV": 0.0, "1.25 eV": 0.03, "1.5 eV": 0.22, "2 eV": 0.47, "3 eV": 0.02, "5 eV": 4.1}, "colour_CIELAB": {"L*": 36, "a*": -1, "b*": -8, "C*": 8}, "sunlight_absorbed_by_an_opaque_piece_percent": 81, "daylight_through_a_10_nm_film_percent": 96, "absorption_of_a_small_sphere_in_water_um2_per_um3": {"400 to 700 nm": 1.1, "700 to 1350 nm": 2.6}, "mean_interband_ε2_from_800_to_2500_nm": 0.08}, "ground_state": {"method": "r²SCAN", "program": "dft", "energy_above_hull_meV_per_atom": 50, "magnetic_order": "none"}, "notes_on_the_results": {"notes": ["With the transitions between bands, the lowest plasmon lies at 1.04 eV, where the mean ε₁ rises through zero and ε₂, with the free electrons' part, is 0.41.", "Up to 8 eV, the mean ε₂ of the transitions between bands has local peaks of 0.95 at 1.8 eV, 4.7 at 5.1 eV and 5.1 at 6.1 eV. It is already over 1 at 0.3 eV, the lowest energy that is looked at, so no onset is given. But it falls under 1 higher up. Counting only energies below 5 eV, it stays there longest from 0.44 eV, and that stretch ends at 4.42 eV. It stays under 1 from the plasmon up to 4.42 eV, which is a clear window of 3.38 eV.", "Between 0.5 and 5 eV, a small sphere of it in water absorbs with its most prominent peak at 0.79 eV, where its cross-section for each volume is 91 μm² per μm³ and ε is −3.5 + 0.93i. The sphere's plasmon needs ε₁ near −3.5 and a small ε₂.", "The remaining notes are on the crystal's structure and ground state.", "The ground state's Fermi level lies about 0.3 eV above a gap of about 3.7 eV, with 1 electron between them for every 20 atoms. A functional without exact exchange, or a high symmetry, can spread out a carrier that the real crystal traps."]}, "run_times": {"this_property": ["r²SCAN single point with independent-particle optics (20 atoms, 6×6×6 k-mesh, 212 bands, k·p interpolation between the k-points): 1.9 min on 4 vCPUs (Intel Xeon)."]}}